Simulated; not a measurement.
{"formula": "Sc8As3PS4", "space_group": "R-3m", "property": "optical response and colour of a metal", "method": {"name": "r²SCAN", "program": "dft", "known_error": "In our tests on 21 metals, its reflectance near 633 nm missed the measured one by 4 percentage points in the median, but by 19 to 28 in copper, TiN and AuAl₂, and in an earlier test by 38 in VN."}, "notes": ["The spectrum is that of independent particles, without local fields or spin–orbit coupling. The free electrons' damping isn't calculated, but taken as 0.1 eV. The transitions between bands are smeared by 0.1 eV, and their lifetimes, which would smooth peaks and dips, are left out.", "A reflectance is a flat surface's at normal incidence, and the colour is that of its mirror reflection in daylight. They and ε are means over polarisations. The film is free-standing and has that mean ε, and the sunlight is AM1.5G. The sphere is far smaller than the wavelength, and a value for a range is a mean over photon energy.", "The lowest plasmon is taken as the first energy at which ε₁ rises through zero with an ε₂ under 2, or under 5 if that zero is sharp. The strongest peak of energy loss can lie far higher. Over 8 eV ε₁ often grazes zero, so the plasmon can be many eV wide, and another zero could have counted. Its energy hasn't been tested against measurement."], "values": {"unscreened_plasma_energy_of_free_electrons_eV": 4.63, "least_unscreened_plasma_energy_over_polarisations_eV": 4.58, "polarisation_of_plasmon_and_onset": "none, as they are those of the mean ε", "lowest_plasmon_eV": 18.52, "interband_onset_eV": null, "reflectance_percent": {"450 nm": 31, "550 nm": 28, "633 nm": 24, "650 nm": 23}, "permittivity_at_633_nm": {"ε1": 5.2, "ε2": 5.0}, "interband_ε2": {"0.5 eV": 4.4, "0.75 eV": 2.4, "1 eV": 1.4, "1.25 eV": 1.1, "1.5 eV": 2.2, "2 eV": 4.9, "3 eV": 7.5, "5 eV": 7.6}, "colour_CIELAB": {"L*": 59, "a*": -2, "b*": -5, "C*": 6}, "sunlight_absorbed_by_an_opaque_piece_percent": 55, "daylight_through_a_10_nm_film_percent": 54, "width_of_hyperbolic_range_eV": 0.0, "absorption_of_a_small_sphere_in_water_um2_per_um3": {"400 to 700 nm": 13, "700 to 1350 nm": 19}, "mean_interband_ε2_from_800_to_2500_nm": 2.1}, "structure": {"cell": {"a": 7.541, "c": 18.449}, "sites": [["Sc", "6c", 0, 0, 0.2506], ["Sc", "18h", 0.1635, 0.8365, 0.5824], ["As", "9d", 0.5, 0, 0.5], ["P", "3b", 0, 0, 0.5], ["S", "3a", 0, 0, 0], ["S", "9e", 0.5, 0, 0]], "relaxed_in": "r²SCAN", "starting_structure": "a calculated one from the Alexandria database"}, "ground_state": {"method": "r²SCAN", "program": "dft", "energy_above_hull_meV_per_atom": 9, "magnetic_order": "none"}, "notes_on_the_results": {"notes": ["The free electrons' plasma energy is 4.63 eV (4.6 across c and 4.7 along c). The mean ε₁ first rises through zero at 1.49 eV, but with an ε₂ of 2.8 that is too damped to count as a plasmon. With such a loss a zero counts only if its width is under a fifth of its energy, and this one's width is 0.36 eV. The lowest zero that is sharp, or has little loss, is the plasmon at 18.52 eV. By axis, the lowest plasmons are: none under 8 eV (a zero at 1.48 eV is too damped) across c and 1.50 eV along c.", "Up to 8 eV, the mean ε₂ of the transitions between bands has a local peak of 8.4 at 3.8 eV. It is already over 1 at 0.3 eV, the lowest energy that is looked at, so no onset is given. A clear window, in which it stays under 1 just above the plasmon, is looked for only where the plasmon lies under 5 eV.", "Between 0.5 and 5 eV, a small sphere of it in water absorbs with its most prominent peak at 1.32 eV, where its cross-section for each volume is 62 μm² per μm³ and ε is −4.0 + 2.0i for the polarisation that absorbs most. The sphere's plasmon needs ε₁ near −3.5 and a small ε₂.", "From 5.91 eV to 6.94 eV, ε₁ is negative for one polarisation and positive for another, and that is the widest of several such stretches. But to count as hyperbolic it has to be larger in size than ε₂ in both, and no such range is 0.05 eV wide. Within that stretch it comes nearest at 6.08 eV, where ε is −0.28 + 7.2i across c and 1.9 + 6.6i along c."]}, "run_times": {"this_property": ["r²SCAN single point with independent-particle optics (16 atoms, 6×6×6 k-mesh, 211 bands, k·p interpolation between the k-points): 5.8 min on 4 vCPUs (Intel Xeon)."]}}